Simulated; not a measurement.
{"formula": "CaY2Rh2", "space_group": "P4/mbm", "property": "optical response and colour of a metal", "method": {"name": "r²SCAN", "program": "dft", "known_error": "In our tests on 21 metals, its reflectance near 633 nm missed the measured one by 4 percentage points in the median, but by 19 to 28 in copper, TiN and AuAl₂, and in an earlier test by 38 in VN."}, "notes": ["The spectrum is that of independent particles, without local fields or spin–orbit coupling. The free electrons' damping isn't calculated, but taken as 0.1 eV. The transitions between bands are smeared by 0.1 eV, and their lifetimes, which would smooth peaks and dips, are left out.", "A reflectance is a flat surface's at normal incidence, and the colour is that of its mirror reflection in daylight. They and ε are means over polarisations. The film is free-standing and has that mean ε, and the sunlight is AM1.5G. The sphere is far smaller than the wavelength, and a value for a range is a mean over photon energy. The dip is the lowest clear local minimum from 390 to 750 nm, and its place is only rough.", "The lowest plasmon is taken as the first energy at which ε₁ rises through zero with an ε₂ under 2, or under 5 if that zero is sharp. The strongest peak of energy loss can lie far higher. Over 8 eV ε₁ often grazes zero, so the plasmon can be many eV wide, and another zero could have counted. Its energy hasn't been tested against measurement."], "values": {"unscreened_plasma_energy_of_free_electrons_eV": 2.92, "least_unscreened_plasma_energy_over_polarisations_eV": 2.64, "polarisation_of_plasmon_and_onset": "along c", "lowest_plasmon_eV": 9.97, "interband_onset_eV": null, "reflectance_percent": {"450 nm": 51, "550 nm": 48, "633 nm": 52, "650 nm": 52}, "permittivity_at_633_nm": {"ε1": -0.17, "ε2": 18}, "dip_in_reflectance": {"wavelength_nm": 500, "reflectance_percent": 47}, "interband_ε2": {"0.5 eV": 57, "0.75 eV": 49, "1 eV": 39, "1.25 eV": 29, "1.5 eV": 21, "2 eV": 17, "3 eV": 13, "5 eV": 5.8}, "plasmonic_quality_−ε1/ε2_at_633_nm": 0.01, "colour_CIELAB": {"L*": 76, "a*": 4, "b*": -1, "C*": 4}, "sunlight_absorbed_by_an_opaque_piece_percent": 44, "daylight_through_a_10_nm_film_percent": 29, "width_of_hyperbolic_range_eV": 0.0, "absorption_of_a_small_sphere_in_water_um2_per_um3": {"400 to 700 nm": 16, "700 to 1350 nm": 6.1}, "mean_interband_ε2_from_800_to_2500_nm": 38}, "structure": {"cell": {"a": 7.948, "c": 3.617}, "sites": [["Ca", "2a", 0, 0, 0], ["Y", "4h", 0.1501, 0.6501, 0.5], ["Rh", "4g", 0.3556, 0.8556, 0]], "relaxed_in": "r²SCAN", "starting_structure": "a calculated one from the Alexandria database"}, "ground_state": {"method": "r²SCAN", "program": "dft", "energy_above_hull_meV_per_atom": 74, "magnetic_order": "none"}, "notes_on_the_results": {"notes": ["The free electrons' plasma energy is 2.92 eV (2.6 across c and 3.4 along c). The plasmon is given for light polarised along c, where the crystal conducts best. That polarisation's ε₁ first rises through zero at 1.73 eV, but with an ε₂ of 17 that is too damped to count as a plasmon. The lowest zero that is sharp, or has little loss, is the plasmon at 9.97 eV.", "For light polarised along c, the ε₂ of the transitions between bands is already over 1 at 0.3 eV, the lowest energy that is looked at, so no onset is given. A clear window, in which it stays under 1 just above the plasmon, is looked for only where the plasmon lies under 5 eV.", "At 633 nm, by axis, ε is −0.67 + 16i across c and 0.84 + 21i along c. Depending on the polarisation, it reflects 51% across c and 54% along c, a contrast of 3 points.", "The absorption of a small sphere of it in water has no strong, clear peak between 0.5 and 5 eV, but rises to 93 μm² per μm³ by 5 eV. The sphere's plasmon needs ε₁ near −3.5 and a small ε₂.", "From 0.44 eV to 0.91 eV, ε₁ is negative for one polarisation and positive for another, and that is the widest of several such stretches. But to count as hyperbolic it has to be larger in size than ε₂ in both, and no such range is 0.05 eV wide. Within that stretch it comes nearest at 0.60 eV, where ε is 12 + 53i across c and −19 + 60i along c."]}, "run_times": {"this_property": ["r²SCAN single point with independent-particle optics (10 atoms, 252 k-points, 63-point k-mesh for the optics, 183 bands, k·p interpolation between the k-points): 82 s on 4 vCPUs (AMD EPYC)."]}}